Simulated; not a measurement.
{"material": "amorphous Sb₄₅Ge₁₈S₃₁Se₆", "nominal_atomic_percent": {"Ge": 18.0, "S": 31.0, "Sb": 45.0, "Se": 6.0}, "how_its_cells_were_made": "A learned potential (a NEP) cooled 6 melts of about 100 atoms (starting temperature 1200 K) at 0.7 K/ps, under 0.3 GPa, and another, PET-MAD, annealed them. VASP, in r²SCAN+rVV10 without spin, then relaxed each glass's atoms and volume at 0 K. The melts were cooled under a load, which was chosen to bring six trial glasses near their measured densities. So fast a quench leaves more disorder than a real glass has, and the composition may really crystallise or unmix.", "cell": "Number 2 of 6. One cell's values scatter about the glass's.", "atoms_in_the_cell": {"Ge": 18, "S": 32, "Sb": 46, "Se": 6}, "structure": {"method": "A learned potential's quench, last relaxed in r²SCAN+rVV10 by our DFT code.", "cubic_cell_side_angstrom": 14.225, "positions_angstrom": {"Ge": [[12.28, 6.28, 2.52], [6.36, 10.36, 2.71], [7.83, 0.57, 7.61], [8.83, 11.85, 9.36], [5.98, 0.95, 2.71], [2.04, 11.24, 8.85], [8.95, 9.63, 6.48], [2.56, 10.26, 2.25], [1.36, 7.11, 3.07], [9.85, 3.25, 1.51], [12.15, 3.44, 0.28], [7.09, 13.57, 0.29], [2.65, 1.0, 5.87], [2.23, 3.85, 4.08], [5.74, 7.75, 11.22], [4.73, 3.64, 11.15], [10.91, 11.63, 12.96], [10.49, 12.9, 10.86]], "S": [[10.67, 1.51, 3.77], [4.35, 11.57, 2.62], [6.49, 2.32, 8.17], [2.11, 9.12, 4.1], [4.12, 9.47, 11.54], [7.15, 6.26, 5.36], [0.65, 5.17, 11.48], [2.76, 8.95, 0.48], [3.83, 2.81, 5.28], [7.64, 2.87, 2.87], [12.11, 5.38, 13.36], [9.79, 11.53, 7.35], [5.48, 8.11, 2.84], [7.18, 11.19, 12.27], [10.02, 0.87, 7.48], [2.68, 5.95, 4.66], [3.99, 14.06, 7.18], [3.37, 12.52, 13.33], [13.44, 4.26, 2.01], [13.52, 6.86, 4.31], [7.42, 13.46, 2.56], [1.24, 11.52, 6.75], [7.1, 0.47, 5.5], [10.52, 9.21, 4.98], [8.53, 4.56, 0.07], [2.96, 3.3, 2.01], [8.88, 8.07, 8.07], [2.17, 14.01, 4.08], [6.2, 7.68, 13.52], [4.17, 10.67, 8.25], [7.03, 13.15, 8.87], [9.65, 4.17, 8.56]], "Sb": [[11.78, 13.4, 0.55], [10.86, 4.7, 11.27], [8.19, 6.89, 3.13], [1.97, 13.76, 9.84], [0.07, 12.76, 11.7], [10.17, 2.9, 5.93], [8.67, 10.99, 0.06], [2.85, 0.26, 0.51], [6.68, 4.88, 1.6], [3.66, 6.91, 9.14], [4.94, 9.83, 13.84], [1.91, 2.0, 12.63], [12.23, 10.1, 9.18], [1.44, 7.69, 7.44], [5.28, 1.75, 0.12], [12.67, 12.97, 9.33], [12.59, 8.93, 6.49], [5.9, 1.23, 11.62], [10.78, 11.53, 2.46], [0.65, 9.17, 9.84], [13.98, 5.37, 7.66], [9.05, 8.12, 0.23], [1.72, 4.36, 0.09], [7.17, 2.96, 5.46], [5.33, 7.89, 5.26], [4.42, 13.02, 11.17], [10.95, 6.67, 7.37], [12.95, 13.21, 5.4], [10.19, 13.47, 4.63], [12.11, 2.2, 10.43], [9.45, 0.8, 0.0], [2.3, 7.0, 11.71], [3.59, 11.8, 6.13], [14.13, 0.54, 3.31], [7.84, 9.6, 10.48], [13.39, 1.18, 12.77], [9.54, 1.1, 11.34], [12.46, 6.59, 9.79], [11.71, 8.78, 1.19], [9.93, 8.02, 11.71], [7.34, 4.66, 8.72], [3.64, 4.12, 8.74], [13.32, 10.86, 3.68], [0.94, 3.59, 9.58], [12.31, 9.4, 12.58], [13.97, 3.01, 4.82]], "Se": [[6.8, 10.23, 5.6], [0.69, 1.75, 6.98], [4.0, 5.15, 12.99], [7.01, 4.6, 11.27], [0.67, 11.67, 1.73], [10.27, 5.21, 3.57]]}}, "density": {"method": "The volume that VASP's r²SCAN+rVV10 gave after the learned potential's quench.", "known_error": "It was about 4% under the measured density in 32 chalcogenide glasses and films.", "g_per_cm3": 4.85}, "thermal_conductivity": {"method": "Calculated by the harmonic theory of Allen and Feldman, in r²SCAN+rVV10 without spin, by our plane-wave PAW DFT code. That relaxed the cell's atoms again at its volume, to 0.003 eV/Å, and found its force constants by perturbation theory, at 300 eV and Γ. They were interpolated to 4×4×4 wavevectors, with the long-ranged forces of the Born charges. A mode's diffusivity sums its couplings to the others by the heat flux, and we gave that sum's delta function a Gaussian's standard deviation of 0.44 meV, which is four spacings of the lower half of the modes. The modes have Bose–Einstein statistics, and the structure is frozen at every temperature. Anharmonicity, the long free paths of sound waves, any electrons' heat and a film's interfaces are left out.", "known_error": "It usually reads low, and it failed its check on changes. For about 35 chalcogenide glasses and films at room temperature, it gave a median of about 0.75 of the measured value, and 0.6 to 1.15 for eight in ten. Most bulk selenides read about 0.7, as did Ge₂Sb₂Te₅, the best-measured film, while one laboratory's films and two Te-rich glasses mostly read high. It followed the changes among bulk Ge–Ga–Se glasses, but among like tellurides it did worse than assuming none. Other temperatures are unchecked, and many such glasses soften or crystallise below 600 K.", "at_300_k_w_per_m_k": 0.162, "along_x_y_and_z_at_300_k_w_per_m_k": [0.157, 0.17, 0.157], "by_temperature_w_per_m_k": {"100 K": 0.144, "150 K": 0.154, "200 K": 0.158, "250 K": 0.16, "300 K": 0.162, "400 K": 0.163, "500 K": 0.164, "600 K": 0.164}}, "dielectric_response": {"method": "Perturbation theory in r²SCAN+rVV10 by our DFT code, on one shifted k-point, with the ions' part from the harmonic modes at Γ. One soft mode can dominate that part in a cell.", "known_error": "These weren't checked against measurements, and defect levels in a quenched cell's gap can inflate them. In 99 chalcogenide cells the electronic constant was a median 6% above that of a method in VASP, and the static one 9%. In this cell, the program warned that the k-points may be too few for this response.", "electronic_dielectric_constant": 17.0, "static_dielectric_constant": 29.2, "mean_born_charges_e": {"Ge": 2.31, "S": -2.4, "Sb": 1.08, "Se": -2.39}}, "run_times": ["r²SCAN+rVV10 relaxation, perturbation theory with a field and Allen–Feldman sums in our DFT code (102 atoms): 861 s on 16 vCPUs (AMD EPYC)."]}